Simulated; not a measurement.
{"material": "amorphous SiO₂/largely crystalline HfO₂ with an oxide layer of 75% Li and 25% Ta", "family": "dipole layers between amorphous silica and largely crystalline hafnia", "design": {"dopant": "Ta", "codopant": "Li", "share": 75}, "added_cations_1e14_per_cm2": {"Li": 5.44, "Ta": 1.81}, "method": "Learned potentials made this structure. NEP89 quenched the two films, and PET-MAD relaxed them, and then, with every mass set to 25 u, melted the middle of the stack at 5000 K, held it at 3200 K for 4.5 ps, cooled it to 1400 K in 9 ps and then to 100 K, and relaxed it. r²SCAN at 500 eV (PAW, Γ point, dipole correction) then relaxed it for up to 12 steps, towards 0.12 eV/Å. Atoms tagged 0 stayed where the potentials put them, and those tagged 2 moved as one body. The undoped stacks' and crystalline oxides' values were calculated beforehand in the DFT code, with the same PAW files. A threshold shift is the vacuum step of a blank, which is the same stack with a layer of HfO₂, less this stack's.", "check_against_measurements": "This method missed its check: for six elements, differences between mean shifts were 0.32 V off, where 0.25 was allowed and predicting no change gives 0.44. That supports a large change's direction, and not its size. The other quantities are unchecked. No measured shift was compared for Li.", "limits": "There is no silicon channel, gate metal or fixed charge, and the layer was put at the interface by hand. The potentials have no explicit long-range electrostatics. PET-MAD's energies favour large dipoles more than r²SCAN's do, so it probably exaggerates differences between layers. The slab's free faces can set its gap. The melt's height is fixed by an assumed volume for each oxide, which the added thickness mostly repeats.", "note": "This is one small glass. Its step scatters from glass to glass by 0.6 to 1.2 V, depending on the layer, so only the mean of many is a prediction. A state's shares are as the DFT code divides it among the atoms, and another division would give other shares.", "zero_of_the_shifts": "The blank only adds HfO₂ to HfO₂, which should shift nothing, yet its vacuum step lies 0.26 ± 0.05 V from that of the stack with no layer, for an unknown cause. So the zero of these shifts is unsure by about that much, and those from the blank were mostly more negative than the measured ones.", "threshold_shift_of_all_cells_V": {"mean": -0.899, "standard_error": 0.077, "cells": 127, "mean_from_the_stack_with_no_layer": -0.644}, "r2SCAN": {"vacuum_step_hafnia_less_silica_eV": -1.158, "slab_gap_eV": 4.33, "highest_filled_state_shares": {"Si": 0.0, "O": 0.96, "Hf": 0.03, "Li": 0.0, "Ta": 0.0}, "lowest_empty_state_shares": {"Si": 0.0, "O": 0.35, "Hf": 0.23, "Li": 0.0, "Ta": 0.41}, "threshold_shift_V": -0.235, "largest_force_left_eV_per_angstrom": 0.08, "dopants": {"Li": {"effective_coordination_number": 3.35, "oxygen_bond_angstrom": 1.956, "share_of_its_oxygens_on_Si": 0.72, "share_of_its_oxygens_on_Hf": 0.67}, "Ta": {"effective_coordination_number": 5.57, "oxygen_bond_angstrom": 1.984, "share_of_its_oxygens_on_Si": 0.08, "share_of_its_oxygens_on_Hf": 0.92}}, "Si_O_Si_bridges": 44, "oxygens_on_one_Si": 10, "O_O_bonds": 0}, "structure_from_the_learned_potentials": {"cell_angstrom": [10.5, 10.5, 28.0], "elements": "Si O O O O O O O O O Si Si O Si O O O O O Si O O Si Si Si O O Si O O O O O Si Si Si Si O O O Si O Si O O Si O Si O O O O O O O Si Si O O Si O Si Si O O Si O O O O O Si Hf Hf O Hf Hf O O O Hf O Hf O O O O O O O O O O O Hf Hf O O O O O O O O O O O Hf O O O Hf O Hf Hf O Hf O O Hf O Hf Hf O O Hf O O Hf O O Hf Hf O Hf O O O Hf O Hf O O Hf O Li Ta O Li Li O O O O Li O Ta O Li Li", "tags": "0100100000001111101000011001101000111101010101101010101100100110000111101112121222122222222111221122211212211212121112121222111221112121111212211111111111111111", "positions_angstrom": [[1.001, 0.464, 6.251], [1.038, 9.773, 10.1], [0.733, 9.462, 5.624], [10.414, 1.648, 5.909], [2.799, 10.155, 12.393], [9.079, 9.995, 8.588], [3.467, 5.588, 7.463], [7.79, 6.24, 5.263], [2.524, 7.428, 5.638], [0.857, 7.606, 7.576], [3.625, 1.691, 6.714], [9.263, 5.832, 5.845], [5.062, 4.759, 17.343], [3.873, 0.227, 13.517], [4.75, 1.401, 12.823], [8.135, 4.751, 12.639], [4.883, 7.731, 11.899], [1.061, 4.887, 7.812], [1.202, 8.226, 11.981], [0.24, 6.236, 8.205], [2.949, 3.075, 7.201], [9.174, 3.035, 7.942], [0.988, 7.881, 5.973], [7.844, 3.634, 11.383], [2.256, 4.087, 11.288], [4.939, 6.402, 5.314], [7.831, 2.153, 5.885], [0.063, 1.921, 11.327], [0.22, 6.591, 9.809], [4.55, 7.909, 7.395], [4.821, 1.796, 10.213], [6.599, 3.22, 7.942], [0.977, 0.293, 7.856], [2.572, 4.368, 8.075], [5.192, 3.857, 15.907], [0.021, 0.073, 9.11], [0.824, 6.764, 11.324], [7.146, 8.992, 10.449], [10.41, 6.859, 5.253], [5.117, 2.349, 16.507], [3.802, 6.824, 6.43], [7.733, 2.386, 10.216], [9.294, 2.764, 6.319], [8.04, 4.658, 9.993], [5.089, 1.95, 6.047], [5.561, 8.453, 10.678], [2.878, 4.273, 9.655], [7.906, 3.385, 8.919], [0.436, 0.584, 12.234], [3.947, 0.714, 7.948], [1.338, 2.785, 10.845], [9.305, 6.053, 7.47], [10.039, 1.353, 9.925], [6.349, 5.993, 7.425], [1.403, 4.068, 12.882], [4.922, 2.517, 11.659], [7.565, 9.588, 8.918], [6.233, 4.165, 5.488], [2.176, 5.835, 11.369], [6.339, 5.727, 5.818], [6.504, 0.295, 8.693], [4.969, 0.522, 9.207], [1.373, 9.832, 11.692], [2.498, 0.951, 5.803], [7.126, 8.416, 7.899], [6.422, 2.822, 6.355], [9.533, 4.225, 5.593], [9.445, 2.875, 12.074], [5.546, 7.122, 9.664], [3.701, 3.586, 11.949], [4.636, 9.656, 10.042], [5.906, 7.376, 8.13], [1.799, 2.972, 18.582], [8.729, 2.77, 18.59], [0.01, 1.688, 19.0], [8.782, 6.981, 22.318], [5.305, 8.367, 18.506], [1.779, 8.235, 20.734], [5.131, 9.96, 17.184], [1.782, 0.26, 20.929], [3.531, 9.647, 21.218], [5.281, 8.235, 20.736], [7.192, 5.546, 17.321], [0.035, 5.831, 22.742], [3.531, 3.024, 22.689], [8.782, 5.508, 20.932], [0.032, 8.271, 22.691], [5.28, 2.984, 20.733], [7.028, 3.023, 22.688], [7.031, 8.273, 22.694], [3.533, 0.584, 22.742], [3.517, 9.278, 19.14], [6.62, 4.45, 15.465], [8.994, 9.43, 17.229], [3.532, 4.396, 21.218], [0.032, 9.646, 21.22], [3.688, 6.964, 18.161], [7.013, 9.684, 15.388], [0.032, 3.022, 22.687], [7.031, 0.584, 22.747], [1.782, 2.986, 20.733], [6.975, 4.177, 19.013], [0.067, 4.214, 18.982], [3.532, 5.833, 22.745], [3.538, 4.115, 19.195], [8.781, 8.235, 20.736], [5.284, 0.26, 20.928], [0.084, 0.309, 17.577], [3.569, 1.656, 18.558], [5.28, 5.51, 20.929], [10.188, 6.278, 12.369], [7.031, 9.646, 21.222], [1.471, 6.918, 16.725], [1.783, 6.98, 22.316], [5.214, 2.854, 18.616], [8.843, 4.252, 17.245], [7.299, 0.071, 17.164], [8.781, 0.259, 20.933], [6.986, 6.875, 18.888], [5.282, 1.731, 22.316], [1.839, 9.637, 17.119], [8.781, 1.731, 22.318], [5.281, 6.981, 22.318], [7.03, 5.834, 22.742], [1.786, 4.482, 17.151], [3.338, 0.516, 16.858], [7.081, 9.44, 18.953], [0.032, 0.583, 22.743], [1.783, 1.732, 22.316], [0.104, 6.845, 18.757], [0.14, 9.392, 19.101], [1.835, 8.128, 18.522], [7.03, 4.397, 21.218], [1.57, 1.667, 16.988], [0.033, 4.396, 21.217], [6.046, 7.368, 16.703], [6.896, 1.666, 18.534], [8.857, 6.684, 17.012], [8.821, 7.975, 18.622], [1.784, 5.51, 20.926], [10.084, 4.605, 13.424], [3.528, 8.274, 22.688], [8.781, 2.985, 20.734], [3.241, 6.005, 16.385], [10.34, 5.098, 15.3], [6.658, 5.156, 13.736], [0.037, 5.456, 17.256], [6.258, 3.385, 11.946], [8.146, 6.721, 12.45], [4.671, 5.61, 19.008], [3.199, 0.813, 14.86], [8.9, 1.41, 16.997], [4.763, 9.456, 13.908], [3.883, 4.358, 15.121], [4.127, 6.256, 10.78], [6.895, 7.141, 13.91], [5.888, 8.221, 14.956], [4.024, 7.229, 15.051], [3.644, 7.945, 13.226], [2.887, 3.394, 13.882]]}, "structure_after_r2SCAN": {"cell_angstrom": [10.5, 10.5, 28.0], "elements": "Si O O O O O O O O O Si Si O Si O O O O O Si O O Si Si Si O O Si O O O O O Si Si Si Si O O O Si O Si O O Si O Si O O O O O O O Si Si O O Si O Si Si O O Si O O O O O Si Hf Hf O Hf Hf O O O Hf O Hf O O O O O O O O O O O Hf Hf O O O O O O O O O O O Hf O O O Hf O Hf Hf O Hf O O Hf O Hf Hf O O Hf O O Hf O O Hf Hf O Hf O O O Hf O Hf O O Hf O Li Ta O Li Li O O O O Li O Ta O Li Li", "tags": "0100100000001111101000011001101000111101010101101010101100100110000111101112121222122222222111221122211212211212121112121222111221112121111212211111111111111111", "positions_angstrom": [[1.001, 0.464, 6.251], [0.93, 9.617, 10.042], [0.733, 9.462, 5.624], [10.414, 1.648, 5.909], [2.859, 10.284, 12.041], [9.079, 9.995, 8.588], [3.467, 5.588, 7.463], [7.79, 6.24, 5.263], [2.524, 7.428, 5.638], [0.857, 7.606, 7.576], [3.625, 1.691, 6.714], [9.263, 5.832, 5.845], [5.06, 4.508, 16.893], [3.785, 0.324, 13.278], [4.984, 1.206, 12.633], [8.25, 4.75, 12.482], [4.995, 8.064, 12.092], [1.061, 4.887, 7.812], [1.466, 8.182, 11.954], [0.24, 6.236, 8.205], [2.949, 3.075, 7.201], [9.174, 3.035, 7.942], [0.988, 7.881, 5.973], [7.922, 3.586, 11.329], [2.377, 3.983, 11.263], [4.939, 6.402, 5.314], [7.831, 2.153, 5.885], [0.156, 1.824, 11.314], [0.31, 6.57, 9.808], [4.55, 7.909, 7.395], [4.898, 1.868, 10.112], [6.599, 3.22, 7.942], [0.977, 0.293, 7.856], [2.572, 4.368, 8.075], [5.223, 3.633, 15.451], [0.012, 0.046, 9.083], [0.991, 6.725, 11.292], [7.188, 9.038, 10.458], [10.41, 6.859, 5.253], [5.22, 2.107, 16.0], [3.802, 6.824, 6.43], [7.783, 2.348, 10.183], [9.294, 2.764, 6.319], [8.054, 4.647, 9.955], [5.089, 1.95, 6.047], [5.608, 8.566, 10.707], [2.853, 4.178, 9.634], [7.906, 3.385, 8.919], [0.4, 0.438, 12.198], [3.947, 0.714, 7.948], [1.526, 2.569, 10.924], [9.305, 6.053, 7.47], [10.115, 1.351, 9.891], [6.349, 5.993, 7.425], [1.502, 4.06, 12.76], [5.044, 2.469, 11.602], [7.565, 9.588, 8.918], [6.233, 4.165, 5.488], [2.344, 5.812, 11.328], [6.339, 5.727, 5.818], [6.504, 0.295, 8.693], [4.982, 0.549, 9.181], [1.399, 9.783, 11.578], [2.498, 0.951, 5.803], [7.126, 8.416, 7.899], [6.422, 2.822, 6.355], [9.533, 4.225, 5.593], [9.53, 2.808, 12.002], [5.522, 7.207, 9.72], [3.832, 3.515, 11.894], [4.65, 9.698, 10.029], [5.906, 7.376, 8.13], [1.797, 2.66, 18.091], [8.674, 2.47, 18.114], [-0.036, 1.405, 18.494], [8.755, 6.668, 21.836], [5.269, 8.139, 18.025], [1.751, 7.922, 20.251], [5.107, 9.79, 16.821], [1.755, -0.053, 20.446], [3.504, 9.334, 20.735], [5.254, 7.922, 20.253], [7.191, 5.3, 16.867], [0.007, 5.518, 22.259], [3.504, 2.711, 22.206], [8.754, 5.195, 20.45], [0.004, 7.958, 22.208], [5.252, 2.671, 20.25], [7.0, 2.71, 22.206], [7.004, 7.96, 22.211], [3.505, 0.271, 22.26], [3.472, 8.994, 18.68], [6.643, 4.263, 15.039], [8.919, 9.18, 16.682], [3.504, 4.083, 20.735], [0.004, 9.332, 20.738], [3.696, 6.708, 17.695], [6.816, 9.537, 14.808], [0.005, 2.709, 22.204], [7.003, 0.27, 22.264], [1.755, 2.672, 20.25], [6.939, 3.888, 18.543], [0.078, 3.929, 18.554], [3.505, 5.52, 22.262], [3.532, 3.808, 18.716], [8.753, 7.922, 20.253], [5.256, -0.054, 20.446], [0.035, 0.06, 17.049], [3.545, 1.379, 17.944], [5.253, 5.197, 20.447], [10.326, 6.312, 12.322], [7.004, 9.333, 20.74], [1.463, 6.66, 16.347], [1.756, 6.667, 21.833], [5.192, 2.566, 18.127], [8.829, 4.015, 16.862], [7.223, -0.167, 16.633], [8.753, -0.054, 20.451], [6.915, 6.627, 18.387], [5.255, 1.418, 21.834], [1.847, 9.399, 16.591], [8.754, 1.418, 21.835], [5.254, 6.668, 21.836], [7.002, 5.521, 22.26], [1.796, 4.22, 16.737], [3.317, 0.281, 16.211], [7.081, 9.172, 18.468], [0.005, 0.27, 22.26], [1.755, 1.419, 21.833], [0.07, 6.602, 18.38], [0.096, 9.134, 18.576], [1.819, 7.9, 18.039], [7.003, 4.084, 20.735], [1.507, 1.404, 16.487], [0.005, 4.083, 20.734], [6.005, 7.222, 16.175], [6.875, 1.375, 18.072], [8.852, 6.438, 16.597], [8.768, 7.766, 18.129], [1.757, 5.197, 20.443], [10.152, 4.542, 13.213], [3.5, 7.961, 22.205], [8.753, 2.672, 20.251], [3.228, 5.733, 15.959], [10.366, 4.895, 15.048], [6.657, 5.027, 13.371], [0.036, 5.213, 16.964], [6.366, 3.347, 11.949], [8.32, 6.69, 12.34], [4.686, 5.354, 18.562], [2.979, 1.21, 14.358], [8.844, 1.17, 16.488], [4.181, 9.562, 14.214], [3.899, 4.142, 14.71], [4.23, 6.314, 10.999], [6.879, 6.941, 13.54], [5.732, 8.024, 14.433], [3.929, 6.984, 14.581], [3.246, 8.042, 13.124], [2.654, 3.041, 13.917]]}, "run_times": ["melt and quench of 2 cells with the learned potential PET-MAD, 64 runs (160 atoms): 2,686 to 5,239 s each on 4 vCPUs (AMD EPYC, Intel Xeon).", "r²SCAN relaxation, 127 runs (160 atoms): 99 to 911 s each on 16 vCPUs (AMD EPYC, Intel Xeon).", "HSE06 single point, 3 runs (160 atoms): 622 to 738 s each on 16 vCPUs (Intel Xeon)."]}